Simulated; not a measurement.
{"formula": "Sr2GaAlSe5", "space_group": "Cmc2_1", "property": "self-trapping of a carrier as a small polaron", "of": {"carrier": "electron"}, "method": {"name": "r²SCAN+rVV10 supercell at one k-point, searched from several distortions in PBEsol, with the carrier's self-interaction avoided by taking its energy from an orbital of the distorted, neutral cell and its forces from a run with a twentieth of it, and corrected for the cell's size", "program": "VASP 6.6.1, with our DFT code for the permittivities, and pydefect 0.10.1 for the correction", "known_error": "In 34 cases in oxides and halides, of which only three were free holes, it agreed with measurement on whether a carrier traps itself."}, "notes": ["A starting distortion around a single atom was calculated for Al and Ga, and for no other element.", "The remaining notes are on the crystal's structure and ground state.", "The gap in r²SCAN+rVV10 is typically 20 to 30% too narrow, by our tests."], "structure": {"cell": {"a": 3.889, "b": 18.713, "c": 12.404}, "sites": [["Sr", "4a", 0, 0.1156, 0], ["Sr", "4a", 0, 0.1231, 0.3794], ["Ga", "4a", 0, 0.4371, 0.2329], ["Al", "4a", 0, 0.2265, 0.6575], ["Se", "4a", 0, 0.0429, 0.6222], ["Se", "4a", 0, 0.2835, 0.0216], ["Se", "4a", 0, 0.3114, 0.2926], ["Se", "4a", 0, 0.3525, 0.687], ["Se", "4a", 0, 0.4956, 0.4007]], "relaxed_in": "r²SCAN+rVV10", "starting_structure": "a calculated one from the Alexandria database"}, "values": {"trapping_energy_eV": 0.0}, "ground_state": {"method": "r²SCAN+rVV10", "program": "our DFT code", "energy_above_hull_meV_per_atom": 67, "magnetic_order": "none"}, "notes_on_the_results": {"notes": ["The supercell has 54 atoms, and its images lie 11.0 Å apart. In that cell, at one mean-value k-point, away from Γ, VASP relaxed three starting distortions with PBEsol, and then with r²SCAN+rVV10 the two lowest that stayed localised and the likeliest that didn't. In r²SCAN+rVV10, at that k-point, the undistorted cell's lowest empty orbital is 45% on Se, 40% on Al and 11% on Sr, counting only what lies within spheres about the atoms, which would miss much of it if it is s-like. The electron's level is the energy of the lowest empty orbital of the distorted, neutral cell.", "A localised electron is only metastable, and costs 0.35 eV more than a free one at the conduction-band bottom. So the trapping energy is given as 0. Its level lies 0.17 eV below that edge, and the distortion costs 0.52 eV.", "33% of its orbital is on one Al, with 33% in all on four Se nearby. The Al's 5 bonds to Se, of 2.38 to 2.67 Å, lengthen by between 0.06 and 0.22 Å.", "These energies already include pydefect's correction for the cell's small size, mostly for the ions' polarisation beyond it. It lowers the electron's energy by 0.16 eV and deepens its level by 0.32 eV, but those parts depend on the supercell, and only the totals belong to the crystal. The correction uses a high-frequency permittivity of 5.8 to 6.4 by axis, and a static permittivity of 12.5 to 16.3 by axis."]}, "run_times": {"this_property": ["Our DFT code, r²SCAN single point, 2 runs (18 atoms): 13 s (20 k-points) and 39 s (80 k-points) on 4 vCPUs (AMD EPYC).", "Our DFT code, r²SCAN single point with band energies (18 atoms, 20 k-points, bands at 48 k-points): 17 s on 16 vCPUs (AMD EPYC).", "Our DFT code, r²SCAN single point with band energies (18 atoms, 20 k-points, bands at 8 k-points): 20 s on 4 vCPUs (AMD EPYC).", "Our DFT code, r²SCAN DFPT Γ-point phonons, permittivity and Born charges with their ground state (18 atoms, 40 k-points, further k-points of its own for the field's response): 2.8 min on 16 vCPUs (AMD EPYC).", "pydefect, finite-size charge corrections, 5 runs: 2 to 6 s each on 4 vCPUs, summing to 20 s."]}}